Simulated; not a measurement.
{"film": "amorphous In–Zn oxide (In:Zn = 1:3)", "defect": "one H in an oxygen vacancy", "method": "Plane-wave PAW DFT in VASP 6.6.1, with the potentials In_d, Ga_d_GW, Zn, O and H, at 450 eV, in a periodic amorphous cell of about 72 metal atoms, made self-consistent at the one k-point (¼, ¼, ¼). Each run begins with a rough one in PBEsol, which in a charged cell gives a BRMIX warning, as it starts from neutral atoms. Every run is a single point at a structure that r²SCAN relaxed in our DFT code, in a cell that a learned potential had quenched. A defect's structure is a minimum from a search about one site. It needn't be the lowest there, nor its charge the stable one. The cell has one defect for about 100 O, and a uniform background cancels any charge. Its O are matched to the perfect film's by the least movement, which also names any vacant site, and a distance from the defect is from the nearest of that site and its H. r²SCAN and LAK are meta-GGAs, and HSE06 is a screened hybrid. A quadrupole coupling, as NMR sees it, is C_Q = eQV_zz/h, where V_zz is the largest principal value in size of the electric field gradient at the nucleus, with the atoms at rest and no spin. η is that tensor's asymmetry, from 0 to 1, and near 1 the sign of C_Q means little. Q is 2.85783 for ²H, −25.58 for ¹⁷O, 772 for ¹¹⁵In, 107 for ⁷¹Ga and 122 for ⁶⁷Zn, in mb (Pyykkö, Mol. Phys. 116, 1328, 2018), the last good to 8%. The cores are frozen, so their polarisation is left out. The atoms described are any H, any hydroxyl's O, the nearest metal to any H on metal and, where electrons are trapped, the nearby metal or pair of metals whose spheres gain most s electrons in r²SCAN. Beside an H, those must also match the metals that hold the electrons in our DFT code. If that leaves no O or no metal, the most changed one is added, which is that within 4 Å whose 1s level the defect moves most, up or down. In, Ga and Zn count as bonded to O within 2.65, 2.35 and 2.5 Å, and to H within 2.45, 2.2 and 2.25, and H to O within 1.3.", "film's_making": "The film is modelled by 7 cubic, periodic and stoichiometric cells of 153 atoms, with no surface and no hydrogen of their own. A learned potential cooled each from a melt, at 30 K/ps from 1,900 to 700 K, at no pressure. Most compositions were cooled more slowly, but those like this one then tend to crystallise. 3 more of this film's cells were dropped for beginning to crystallise. r²SCAN relaxed the cells to zero pressure, though a cube keeps a shear stress of about 1 GPa, and aged them: it put a vacancy (neutral, and +2) or a proton at each O, or a hydride beside each metal atom, relaxed, undid that and relaxed again, and kept any form that was over 0.04 eV lower with no O–O or metal–metal bond. A wider search can still find lower ones. A sputtered or ALD film isn't made so, and its structure may differ.", "known_errors": "Against PySCF's r²SCAN with all electrons in 11 small molecules, the gradients at In, Ga and Zn were on average 10 to 12% too small with the usual potentials, and 2 to 4% with semicore ones, which free the next s and p shells. With either they were about 4% too small at O, and 3% too large at H. In four cells of amorphous InGaZnO₄, semicore potentials raised In's by 10%, Ga's by 9% and Zn's by 4%. No value here is corrected for that. In five defects' cells with the usual potentials, a cutoff of 600 eV or four k-points moved an element's in r²SCAN by under 1% on average. No larger cell was tried, and no second code has repeated a film.", "lab_check": "Against seven measured couplings of Zn, Ga and O in crystalline oxides and hydroxides, r²SCAN's median miss was 20%, which misses our bar of 15%, LAK's 20% and HSE06's 18%. r²SCAN's were 20 to 26% too small at three Ga, 43% at the one Zn, and up to 17% too large at three O. With semicore potentials, which we tried afterwards, its median miss was 18%. We found none at In or H, or in a film.", "series": "Quadrupole couplings: single H atoms in oxygen vacancies in amorphous In–Zn oxide (In:Zn = 1:3)", "cell": {"name": "cell 7, site 131", "atoms_with_no_defect": "In18 Zn54 O81", "side_Å": 12.42, "film's_density_g/cm³": 6.03}, "charge": "+1", "hydrogen_is": "H on metal", "metals_about_the_vacant_site_in_the_perfect_film": "InZn3", "atoms_within_4_Å_of_the_defect_or_described_below,_by_their_numbers_in_this_cell,_xyz_in_Å": "the vacant site: 0.58 -0.15 0.30; H 152: 0.00 0.00 0.00; In 13: -0.34 -1.64 0.82; Zn 53: -0.42 1.59 0.82; Zn 40: 1.31 -0.40 -1.72; Zn 65: 2.50 0.02 1.28; O 81: 2.42 0.65 -0.54; O 86: 1.11 -1.06 2.22; O 103: -1.55 1.99 -0.73; O 73: -2.18 -1.54 -0.41; Zn 42: -2.77 0.37 -1.08; O 115: 1.16 2.76 0.80; O 131: 0.43 -2.14 -2.12; O 137: 0.71 1.27 -2.68; O 150: -1.13 1.21 2.58; In 6: 1.69 2.58 -1.21; Zn 58: -1.53 -2.09 -2.20; O 112: 0.22 -3.61 0.37; O 111: 3.67 -1.56 1.35; O 101: -2.17 -0.34 -2.91; O 122: -1.66 -2.20 2.40; O 106: 3.24 1.49 2.34; Zn 60: -1.46 -0.52 3.49; O 96: -3.69 1.02 0.65; O 125: 2.93 -0.95 -2.72; Zn 50: -0.70 0.53 -3.82; Zn 71: 4.14 0.27 -1.38; Zn 35: 1.81 2.27 3.23", "nuclei": [{"nucleus": "²H of atom 152", "is": "an H on metal", "neighbours_(and_how_many_O_each_metal_has)": "Zn at 1.84 Å (3 O), In at 1.87 Å (4 O), Zn at 2.20 Å (4 O); nearest O at 2.56 and 2.62 Å", "C_Q_MHz": {"r²SCAN": 0.04, "LAK": 0.041, "HSE06": 0.041}, "η": {"r²SCAN": 0.68, "LAK": 0.67, "HSE06": 0.73}}, {"nucleus": "¹⁷O of atom 111", "is": "the most changed O within 4 Å", "neighbours_(and_how_many_O_each_metal_has)": "Zn at 1.91 Å (4 O), Zn at 1.93 Å (4 O), Zn at 1.97 Å (4 O), In at 2.27 Å (6 O)", "from_the_defect_Å": 3.56, "in_the_perfect_film": "Zn at 1.96 Å (4 O), Zn at 1.96 Å (4 O), Zn at 1.97 Å (4 O), In at 2.23 Å (6 O)", "moved_from_there_Å": 0.21, "in_the_perfect_film_in_r²SCAN": {"C_Q_MHz": -2.21, "η": 0.61}, "C_Q_MHz": {"r²SCAN": 2.27, "LAK": 2.15, "HSE06": 2.34}, "η": {"r²SCAN": 0.73, "LAK": 0.69, "HSE06": 0.76}}, {"nucleus": "⁶⁷Zn of atom 53", "is": "the nearest metal to an H on metal", "neighbours": "O at 1.93, 1.96 and 1.96 Å; H at 1.84 Å; nearest metal In at 3.09 Å", "from_the_defect_Å": 1.84, "in_the_perfect_film": "O at 1.95, 1.97, 1.98 and 2.00 Å; nearest metal Zn at 3.13 Å", "moved_from_there_Å": 0.12, "in_the_perfect_film_in_r²SCAN": {"C_Q_MHz": -6.6, "η": 0.27}, "C_Q_MHz": {"r²SCAN": 25.3, "LAK": 25.5, "HSE06": 25.7}, "η": {"r²SCAN": 0.34, "LAK": 0.35, "HSE06": 0.36}}], "other_atoms_within_4_Å": {"columns": "the atom (and its neighbours), its distance from the defect in Å, C_Q in MHz in the perfect film in r²SCAN, the same here in r²SCAN, LAK and HSE06, and η here in r²SCAN", "rows": ["In 13 (4 O and 1 H, was 5 O) 1.83 178 174 175 185 0.55", "Zn 40 (4 O and 1 H, was 5 O) 2.16 17.3 -18.1 -18.5 -18.8 0.67", "Zn 65 (4 O) 2.16 17.7 13.7 14.0 14.0 0.68", "O 81 (InZn3) 2.17 -3.84 -1.90 -1.85 -2.02 0.37", "O 86 (In2Zn, was In3) 2.20 3.87 3.52 3.26 3.72 0.31", "O 103 (InZn3) 2.62 -1.75 -1.51 -1.41 -1.53 0.79", "O 73 (In2Zn2) 2.71 1.76 -2.30 -2.10 -2.48 0.71", "Zn 42 (5 O) 3.00 11.5 -14.9 -15.4 -15.3 0.65", "O 115 (InZn2, was InZn3) 3.01 4.27 4.38 4.17 4.55 0.32", "O 131 (Zn4) 3.05 1.91 2.11 1.99 2.17 0.67", "O 137 (InZn3, was InZn4) 3.05 1.99 2.98 2.84 3.08 0.19", "O 150 (Zn4) 3.06 -1.57 -2.12 -2.05 -2.17 0.69", "In 6 (5 O) 3.31 351 288 285 305 0.70", "Zn 58 (4 O) 3.40 17.0 15.3 15.7 15.7 0.46", "O 112 (InZn3) 3.48 2.16 -2.38 -2.24 -2.58 0.83", "O 101 (Zn4) 3.65 1.81 1.57 1.52 1.59 0.48", "O 122 (In3Zn) 3.65 -2.12 -2.24 -2.11 -2.38 0.22", "O 106 (Zn4) 3.74 1.66 -1.13 -1.12 1.18 1.00", "Zn 60 (4 O) 3.81 11.8 -15.5 -15.8 -16.2 0.34", "O 96 (In2Zn2, was InZn2) 3.88 -2.30 -1.79 -1.68 -1.74 0.39", "O 125 (Zn4) 3.90 3.73 3.44 3.27 3.57 0.24", "Zn 50 (4 O) 3.91 17.3 16.3 16.6 16.6 0.40", "Zn 71 (5 O, was 4 O) 3.95 -22.9 -21.3 -21.7 -21.9 0.71", "Zn 35 (3 O, was 4 O) 4.00 39.2 41.3 41.9 42.2 0.76"]}, "run_times": ["r²SCAN ground state, with core levels and field gradients, in VASP, 2 runs (153 atoms): 355 to 473 s each on 16 vCPUs (AMD EPYC, Intel Xeon).", "LAK ground state, with core levels and field gradients, in VASP (153 atoms): 796 s on 16 vCPUs (Intel Xeon).", "HSE06 ground state, with core levels and field gradients, in VASP (153 atoms): 2,928 s on 16 vCPUs (AMD EPYC)."]}